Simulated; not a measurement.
{"formula": "LaNiPtSb2", "space_group": "P4/nmm", "property": "electric field gradients and quadrupole couplings", "method": {"name": "r²SCAN", "program": "our DFT code", "known_error": "These runs use's own PAW data, which differ from the ground state's."}, "notes": ["The gradients are for atoms at rest. Vzz is the tensor's principal value of largest size. A coupling is the size of eQVzz/h, for the isotope's tabulated quadrupole moment Q (Stone, IAEA, INDC(NDS)-0833, 2021). A site's number counts its element's sites in the structure's order.", "Spin–orbit coupling is left out, which can move the gradients at and beside Pt and Sb. In our tests it moved some heavy elements' by next to nothing, and Bi's in Bi₂Se₃ by over half.", "We haven't compared a gradient at Pt with measurement, so the known error doesn't cover it."], "caution": "Some of these results are doubtful; see the notes after them.", "structure": {"origin_choice": 2, "cell": {"a": 4.636, "c": 9.979}, "sites": [["La", "2c", 0.25, 0.25, 0.246], ["Ni", "2c", 0.25, 0.25, 0.6114], ["Pt", "2a", 0.75, 0.25, 0], ["Sb", "2b", 0.75, 0.25, 0.5], ["Sb", "2c", 0.25, 0.25, 0.8612]], "relaxed_in": "r²SCAN", "starting_structure": "a calculated one from the Open Quantum Materials Database"}, "values": {"sites": {"La": {"Vzz_1e21_V_per_m2": -2.63, "asymmetry": 0.0, "isotope": "139La", "quadrupole_coupling_size_MHz": 13.1, "highest_NQR_line_MHz": 2.81}, "Ni": {"Vzz_1e21_V_per_m2": -0.2, "asymmetry": 0.0, "isotope": "61Ni", "quadrupole_coupling_size_MHz": 0.788, "highest_NQR_line_MHz": 0.394}, "Pt": {"Vzz_1e21_V_per_m2": -7.27, "asymmetry": 0.0, "Vzz_axis": "along c"}, "Sb1": {"Vzz_1e21_V_per_m2": -18.1, "asymmetry": 0.0, "isotope": "121Sb", "quadrupole_coupling_size_MHz": 238, "highest_NQR_line_MHz": 71.3}, "Sb2": {"Vzz_1e21_V_per_m2": -3.47, "asymmetry": 0.0, "isotope": "121Sb", "quadrupole_coupling_size_MHz": 45.6, "highest_NQR_line_MHz": 13.7}}}, "ground_state": {"method": "r²SCAN", "program": "our DFT code", "energy_above_hull_meV_per_atom": 44, "magnetic_order": "none"}, "notes_on_the_results": {"notes": ["By Löwdin's projections in our DFT code, Pt's d orbitals hold 9.13 electrons, and dxy + dx²−y² − (dxz + dyz)/2 − dz² is +0.05, with z along the axis of Vzz. These counts move charge from anions to cations, so they compare only between sites with like neighbours, and to about 0.03 electron. A positive imbalance makes Vzz more positive, but uneven p orbitals, which aren't counted, often outweigh it.", "The gradient at Pt is what is left of large parts that cancel.", "The gradient at Ni is less sure than the known error says. In our repeats of gradients over 0.3 × 10²¹ V/m² that passed our other checks, our DFT code's and VASP's sizes differed by over a quarter at 17 of 48 sites of Ni, against 4% of the sites of most other elements.", "At La, Ni, Sb1 and Sb2, a coarser mesh of k-points may change the gradient by up to a quarter, or by 0.04 × 10²¹ V/m² where it is small."]}, "run_times": {"this_property": ["Our DFT code, r²SCAN single point with electric field gradients (10 atoms, 1,960 k-points): 2.5 min on 4 vCPUs (Intel Xeon).", "Our DFT code, r²SCAN single point with electric field gradients on a coarser k-mesh as a check (10 atoms, 968 k-points): 44 s on 4 vCPUs (Intel Xeon).", "Our DFT code, r²SCAN single point (10 atoms, 432 k-points): 38 s on 4 vCPUs (AMD EPYC).", "Together these used 15 vCPU-minutes."]}}